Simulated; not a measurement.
{"formula": "Sr3MnN3", "space_group": "P6_3/m", "property": "pair of antisites", "of": {"defect": "Mn and Sr on each other's sites", "ends_as": "another defect, in which an exchanged atom lies far from the site that it was given", "charge": 0}, "method": {"name": "r²SCAN supercell, relaxed in a fixed cell", "program": "dft", "known_error": "It wasn't checked against measurement; in our tests larger cells changed it by up to 0.52 eV, and may change it by more where the two atoms aren't neighbours or leave their sites."}, "notes": ["Two nearby atoms of unlike elements, from among Mn and Sr, were exchanged in a ferromagnetic supercell of 56 atoms that repeats every 9.3 Å, and all atoms were relaxed in the fixed cell.", "The remaining notes are on the crystal's structure and ground state.", "r²SCAN can give a metal moments that are too large, or that the real one lacks, and can choose the wrong order."], "caution": "Some of these results are doubtful; see the notes after them.", "structure": {"cell": {"a": 7.633, "c": 5.274}, "sites": [["Sr", "6h", 0.3633, 0.0889, 0.25], ["Mn", "2c", "1/3", "2/3", 0.25], ["N", "6h", 0.1203, 0.6942, 0.25]], "relaxed_in": "r²SCAN", "starting_structure": "a calculated one from the Materials Project"}, "values": {"energy_to_exchange_two_nearby_atoms_eV": 4.48}, "ground_state": {"method": "r²SCAN", "program": "dft", "energy_above_hull_meV_per_atom": 0, "magnetic_order": "ferromagnetic"}, "notes_on_the_results": {"notes": ["The cheapest pair is Mn–Sr (3.11 Å), whose exchange takes 4.48 eV.", "The exchanged Sr ends 1.2 Å and the exchanged Mn ends 1.3 Å from the site that it was given, so the energy is that of what the swap turns into, and not of a plain pair of antisites. The distances that shorten by 0.4 Å or more, to under 3.6 Å, are 1 Mn–N from 2.63 to 1.79 Å, 1 Mn–Sr from 3.64 to 2.89 Å, 1 N–Sr from 2.82 to 2.40 Å, 1 Mn–N from 2.67 to 1.97 Å, 1 Mn–N from 2.82 to 2.00 Å, 1 Mn–Sr from 4.34 to 3.32 Å and 5 more, which may include new bonds. In all, 1 Mn, 1 Sr and 2 N move by 1.2 to 1.5 Å.", "The exchanged atoms' moments: Mn +2.6 μB, against +1.3 on its own site. Each is counted in a sphere whose size follows the atom's shortest bond, so part of a change can come from that.", "The swap is set against the supercell relaxed without it, which lies 0.03 eV above the undistorted crystal. One Sr lies 6.1 Å away, about as far as the supercell reaches, yet its bond to one N, which is 5.4 Å from the defect, goes from 2.82 to 2.97 Å. So the distortion may be that of the defect and its copies together, and a lone one's may differ. A learned potential (PET-OMat) gave DFT its first guesses. It also pushed the atoms around this pair to look for other minima, and the lowest that it reached in that way led DFT to a higher form. Also relaxed: Mn–Sr (3.11 Å) from a pushed guess, 0.12 eV higher; Mn–Sr (3.39 Å) from a pushed guess, 0.23 eV higher; Mn–Sr (3.39 Å) from its first guess, 0.58 eV higher. Part of that comparison is only on the relaxation's coarser k-points.", "The remaining notes are on the crystal's structure and ground state.", "Learned potentials relaxed some other structures of this formula and put them higher, and DFT didn't calculate them, so one may still be lower.", "Without a U, r²SCAN may turn an insulating nitride with moments into a metal: in our tests HSE06 opened a gap of over 0.3 eV in 12 of 40 such metals."]}, "run_times": {"this_property": ["The learned potential PET-OMat, relaxations of a supercell with an antisite pair (56 atoms, 2 defect positions): 80 s on 16 vCPUs (AMD EPYC).", "r²SCAN relaxation in a fixed cell, 6 runs (56 atoms, 18 k-points, spin-polarised): from 2.2 min (7 steps) to 7.5 min (16 steps) on 16 vCPUs, summing to 31 min.", "r²SCAN single point, 7 runs (56 atoms, spin-polarised): from 1.8 min (18 k-points) to 15 min (160 k-points) on 16 vCPUs, summing to 46 min.", "r²SCAN single point, 2 runs (14 atoms, spin-polarised): 40 s (72 k-points) and 9.0 min (640 k-points) on 4 vCPUs (Intel Xeon).", "Together these used 21 vCPU-hours.", "Its runs, timed or not, include those on the perfect crystal."]}}